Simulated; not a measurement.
{"formula": "La6Bi2TeSe3", "space_group": "C2/m", "property": "Bader charges", "method": {"name": "r²SCAN+rVV10, with Bader's analysis of the density", "program": "our DFT code", "known_error": "In our tests on over 100 crystals, our DFT code's and VASP's mean charges of an element differed by 0.01 e in the median, and by about 0.3 e at most, in perchlorates, where our DFT code's match a calculation with all the electrons."}, "notes": ["A Bader charge is not an oxidation state: in a salt it's usually smaller, and in an alloy it also counts how the atoms share the space.", "Our own script averages the atoms' charges, and gives any maximum of the density on a bond between two like atoms of a non-metal or metalloid to those atoms.", "Electrons between the atoms, as in an electride, count as an atom's unless the density has a maximum there.", "The values leave out spin–orbit coupling."], "structure": {"cell": {"a": 19.511, "b": 4.471, "c": 8.956, "beta": 103.45}, "sites": [["La", "4i", 0.1626, 0, 0.594], ["La", "4i", 0.1714, 0, 0.073], ["La", "4i", 0.4952, 0, 0.2633], ["Bi", "4i", 0.3342, 0, 0.668], ["Te", "2a", 0, 0, 0], ["Se", "2c", 0, 0, 0.5], ["Se", "4i", 0.333, 0, 0.1656]], "relaxed_in": "r²SCAN+rVV10", "starting_structure": "a calculated one from the Alexandria database"}, "values": {"mean_charges_e": {"La": 1.53, "Bi": -1.6, "Te": -1.41, "Se": -1.53}, "mean_basin_volumes_Å3": {"La": 24.4, "Bi": 44.5, "Te": 42.4, "Se": 34.1}}, "ground_state": {"method": "r²SCAN+rVV10", "program": "our DFT code", "energy_above_hull_meV_per_atom": 26, "magnetic_order": "none"}, "run_times": {"this_property": ["Our DFT code, r²SCAN+rVV10 single point with Bader charges (12 atoms, 270 k-points): 27 s on 16 vCPUs (AMD EPYC)."]}}